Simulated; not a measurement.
{"material": "amorphous SiO₂/largely crystalline HfO₂ with an oxide layer of 75% Sn and 25% Ca", "family": "dipole layers between amorphous silica and largely crystalline hafnia", "design": {"dopant": "Ca", "codopant": "Sn", "share": 75}, "added_cations_1e14_per_cm2": {"Ca": 1.81, "Sn": 5.44}, "method": "Learned potentials made this structure. NEP89 quenched the two films, and PET-MAD relaxed them, and then, with every mass set to 25 u, melted the middle of the stack at 5000 K, held it at 3200 K for 4.5 ps, cooled it to 1400 K in 9 ps and then to 100 K, and relaxed it. r²SCAN at 500 eV (PAW, Γ point, dipole correction) then relaxed it for up to 12 steps, towards 0.12 eV/Å. Atoms tagged 0 stayed where the potentials put them, and those tagged 2 moved as one body. The undoped stacks' and crystalline oxides' values were calculated beforehand in the DFT code, with the same PAW files. A threshold shift is the vacuum step of a blank, which is the same stack with a layer of HfO₂, less this stack's.", "check_against_measurements": "This method missed its check: for six elements, differences between mean shifts were 0.32 V off, where 0.25 was allowed and predicting no change gives 0.44. That supports a large change's direction, and not its size. The other quantities are unchecked. No measured shift was compared for Ca. No measured shift was compared for Sn.", "limits": "There is no silicon channel, gate metal or fixed charge, and the layer was put at the interface by hand. The potentials have no explicit long-range electrostatics. PET-MAD's energies favour large dipoles more than r²SCAN's do, so it probably exaggerates differences between layers. The slab's free faces can set its gap. The melt's height is fixed by an assumed volume for each oxide, which the added thickness mostly repeats.", "note": "This is one small glass. Its step scatters from glass to glass by 0.6 to 1.2 V, depending on the layer, so only the mean of many is a prediction. A state's shares are as the DFT code divides it among the atoms, and another division would give other shares.", "zero_of_the_shifts": "The blank only adds HfO₂ to HfO₂, which should shift nothing, yet its vacuum step lies 0.26 ± 0.05 V from that of the stack with no layer, for an unknown cause. So the zero of these shifts is unsure by about that much, and those from the blank were mostly more negative than the measured ones. This layer's mean shift is negative from the blank and positive from the stack with no layer, so the calculation doesn't show which way it moves a threshold.", "threshold_shift_of_all_cells_V": {"mean": -0.205, "standard_error": 0.081, "cells": 120, "mean_from_the_stack_with_no_layer": 0.043}, "r2SCAN": {"vacuum_step_hafnia_less_silica_eV": -2.24, "slab_gap_eV": 2.935, "highest_filled_state_shares": {"Si": 0.02, "O": 0.96, "Hf": 0.01, "Sn": 0.01, "Ca": 0.0}, "lowest_empty_state_shares": {"Si": 0.02, "O": 0.55, "Hf": 0.05, "Sn": 0.37, "Ca": 0.01}, "threshold_shift_V": 0.821, "largest_force_left_eV_per_angstrom": 0.06, "dopants": {"Ca": {"effective_coordination_number": 5.74, "oxygen_bond_angstrom": 2.361, "share_of_its_oxygens_on_Si": 0.33, "share_of_its_oxygens_on_Hf": 0.67}, "Sn": {"effective_coordination_number": 4.86, "oxygen_bond_angstrom": 2.019, "share_of_its_oxygens_on_Si": 0.44, "share_of_its_oxygens_on_Hf": 0.56}}, "Si_O_Si_bridges": 40, "oxygens_on_one_Si": 16, "O_O_bonds": 0}, "structure_from_the_learned_potentials": {"cell_angstrom": [10.5, 10.5, 29.0], "elements": "Si O O Si Si Si Si O O Si Si O Si O O O O O O Si O O Si O O O O Si O Si O Si O O O O O O Si O O O Si O Si O Si Si O Si O Si Si O O Si O O O O O O O Si O Si O O O O O O O O O Hf Hf Hf O O O Hf O Hf O Hf O Hf Hf Hf O O O Hf O O Hf Hf O O Hf Hf O O O Hf O O Hf O O Hf O O O O O Hf Hf O O Hf O O Hf O O Hf Hf O O O O O O O O O O O Hf O O O O O O O Sn Ca O O O Sn Sn O Ca O Sn Sn Sn O O O O O", "tags": "0001100000110101011101100110010111110111010011111000110111100100101010101212122222122221221121121121212111221112112121221122122221112112112111221111111111111111111111", "positions_angstrom": [[0.76, 0.581, 5.824], [4.452, 4.374, 7.99], [8.65, 3.185, 6.713], [6.574, 7.455, 13.32], [1.009, 5.756, 12.078], [4.683, 7.5, 6.523], [5.706, 1.906, 5.916], [0.191, 9.733, 6.53], [2.17, 0.05, 5.171], [8.631, 1.666, 6.124], [6.469, 7.314, 10.486], [4.866, 7.326, 10.242], [9.533, 9.768, 7.673], [0.108, 3.363, 18.435], [4.379, 6.017, 5.91], [1.007, 5.367, 13.632], [1.183, 1.844, 6.749], [0.012, 0.086, 11.692], [9.366, 5.818, 14.985], [9.78, 3.686, 10.397], [5.341, 3.475, 5.652], [5.898, 10.179, 9.023], [0.388, 5.437, 15.11], [3.704, 10.429, 7.426], [3.813, 7.754, 7.879], [5.672, 0.388, 11.462], [2.514, 6.574, 12.069], [9.352, 4.511, 7.317], [2.787, 3.875, 6.013], [6.12, 5.113, 15.102], [4.206, 8.718, 5.533], [3.615, 3.366, 15.995], [10.152, 10.066, 9.152], [0.506, 4.108, 16.036], [5.134, 2.257, 13.072], [8.452, 3.648, 11.367], [7.197, 1.58, 5.374], [7.155, 8.761, 10.722], [3.28, 4.272, 9.151], [6.745, 6.616, 11.923], [8.646, 0.603, 7.366], [3.78, 3.829, 10.617], [1.56, 3.396, 6.96], [2.054, 3.38, 8.506], [3.502, 7.268, 9.37], [5.65, 8.784, 13.181], [1.757, 7.935, 11.467], [1.372, 0.212, 12.595], [2.406, 8.291, 10.037], [7.62, 7.162, 7.672], [9.89, 1.242, 5.131], [4.726, 0.668, 8.456], [6.74, 10.271, 10.402], [2.41, 1.234, 11.963], [8.622, 8.436, 7.669], [9.758, 0.607, 10.346], [7.18, 6.702, 9.171], [3.889, 1.367, 9.584], [5.626, 6.458, 14.276], [9.582, 4.357, 8.913], [0.354, 4.46, 6.681], [2.004, 9.137, 12.542], [4.675, 0.869, 5.196], [4.265, 4.461, 6.365], [10.224, 2.141, 10.115], [3.661, 10.243, 5.801], [2.788, 5.821, 9.332], [8.454, 5.859, 7.088], [7.897, 7.792, 14.119], [5.608, 1.663, 7.533], [0.491, 4.548, 11.147], [6.298, 7.531, 6.785], [7.758, 5.346, 19.502], [6.476, 1.596, 23.867], [7.41, 8.854, 16.685], [5.038, 1.595, 22.341], [3.307, 0.191, 16.339], [10.294, 5.091, 22.337], [6.151, 10.344, 22.054], [8.921, 5.09, 23.805], [3.625, 6.851, 21.862], [10.288, 1.595, 22.338], [2.831, 3.985, 17.346], [5.036, 8.597, 22.347], [3.623, 10.348, 21.859], [7.624, 10.344, 23.439], [8.883, 3.335, 21.854], [3.549, 6.681, 19.714], [7.626, 6.843, 23.44], [7.627, 3.34, 23.437], [7.054, 4.152, 14.24], [4.833, 5.075, 20.269], [3.665, 8.6, 23.819], [1.232, 5.055, 17.877], [9.867, 1.495, 16.382], [8.877, 6.845, 21.855], [3.396, 0.016, 19.726], [8.652, 10.06, 19.813], [1.224, 8.596, 23.866], [9.944, 8.83, 15.852], [2.374, 6.845, 23.444], [9.016, 3.505, 19.67], [6.16, 3.344, 22.046], [9.771, 1.517, 20.078], [10.029, 2.925, 13.654], [3.572, 3.346, 19.697], [0.91, 3.343, 22.046], [6.482, 5.091, 23.867], [0.563, 1.298, 18.267], [9.749, 10.141, 18.106], [4.958, 6.658, 18.271], [2.376, 3.343, 23.44], [9.75, 6.918, 17.788], [7.641, 8.291, 19.688], [0.903, 6.845, 22.053], [4.266, 8.634, 20.097], [0.901, 10.346, 22.053], [9.104, 6.918, 19.719], [2.372, 10.346, 23.443], [8.917, 8.595, 23.81], [1.134, 0.501, 14.158], [8.528, 7.307, 15.95], [3.667, 1.596, 23.816], [3.632, 3.342, 21.858], [6.086, 1.665, 17.884], [6.152, 6.846, 22.056], [1.23, 5.092, 23.866], [10.288, 8.596, 22.339], [5.043, 5.092, 22.342], [1.928, 7.051, 18.518], [1.842, 9.961, 18.428], [10.16, 8.593, 20.27], [8.873, 10.346, 21.852], [7.551, 3.03, 18.424], [4.5, 10.498, 17.981], [6.477, 8.594, 23.869], [2.62, 3.095, 14.761], [1.238, 6.425, 16.135], [1.224, 1.598, 23.868], [7.028, 0.315, 19.025], [0.972, 8.357, 17.247], [2.328, 4.92, 19.682], [3.67, 5.094, 23.811], [8.917, 1.59, 23.812], [0.298, 7.181, 11.552], [8.122, 0.621, 10.459], [4.293, 10.307, 14.673], [5.086, 3.457, 18.349], [0.76, 2.28, 15.048], [5.941, 8.736, 18.341], [1.816, 1.455, 16.679], [6.988, 1.05, 16.269], [4.434, 2.006, 16.402], [4.097, 2.045, 11.411], [8.151, 2.896, 13.202], [10.141, 5.176, 20.224], [3.577, 8.096, 14.126], [2.22, 1.775, 19.513], [8.633, 10.43, 16.309], [5.808, 0.383, 13.523], [6.194, 5.078, 18.37], [6.932, 5.682, 16.471], [7.706, 0.98, 13.624], [4.717, 1.56, 20.188], [2.501, 8.841, 16.058], [4.748, 4.49, 15.655]]}, "structure_after_r2SCAN": {"cell_angstrom": [10.5, 10.5, 29.0], "elements": "Si O O Si Si Si Si O O Si Si O Si O O O O O O Si O O Si O O O O Si O Si O Si O O O O O O Si O O O Si O Si O Si Si O Si O Si Si O O Si O O O O O O O Si O Si O O O O O O O O O Hf Hf Hf O O O Hf O Hf O Hf O Hf Hf Hf O O O Hf O O Hf Hf O O Hf Hf O O O Hf O O Hf O O Hf O O O O O Hf Hf O O Hf O O Hf O O Hf Hf O O O O O O O O O O O Hf O O O O O O O Sn Ca O O O Sn Sn O Ca O Sn Sn Sn O O O O O", "tags": "0001100000110101011101100110010111110111010011111000110111100100101010101212122222122221221121121121212111221112112121221122122221112112112111221111111111111111111111", "positions_angstrom": [[0.76, 0.581, 5.824], [4.452, 4.374, 7.99], [8.65, 3.185, 6.713], [6.397, 7.369, 13.254], [0.9, 5.676, 12.013], [4.683, 7.5, 6.523], [5.706, 1.906, 5.916], [0.191, 9.733, 6.53], [2.17, 0.05, 5.171], [8.631, 1.666, 6.124], [6.399, 7.303, 10.464], [4.794, 7.356, 10.247], [9.533, 9.768, 7.673], [-0.468, 3.073, 18.232], [4.379, 6.017, 5.91], [0.855, 5.285, 13.561], [1.183, 1.844, 6.749], [-0.127, 0.06, 11.74], [9.072, 5.67, 14.709], [9.703, 3.635, 10.362], [5.341, 3.475, 5.652], [5.867, 10.168, 9.05], [0.076, 5.262, 14.954], [3.704, 10.429, 7.426], [3.813, 7.754, 7.879], [5.573, 0.356, 11.508], [2.39, 6.516, 12.03], [9.352, 4.511, 7.317], [2.787, 3.875, 6.013], [5.758, 4.939, 14.948], [4.206, 8.718, 5.533], [3.175, 3.269, 15.882], [10.102, 10.034, 9.181], [0.03, 3.944, 15.916], [4.941, 2.205, 13.112], [8.321, 3.648, 11.261], [7.197, 1.58, 5.374], [7.076, 8.738, 10.783], [3.284, 4.251, 9.151], [6.619, 6.532, 11.871], [8.646, 0.603, 7.366], [3.762, 3.792, 10.623], [1.56, 3.396, 6.96], [2.054, 3.38, 8.506], [3.456, 7.253, 9.344], [5.483, 8.7, 13.18], [1.621, 7.853, 11.372], [1.286, 0.12, 12.546], [2.31, 8.242, 9.98], [7.62, 7.162, 7.672], [9.89, 1.242, 5.131], [4.726, 0.668, 8.456], [6.655, 10.248, 10.458], [2.289, 1.153, 11.898], [8.622, 8.436, 7.669], [9.664, 0.571, 10.361], [7.14, 6.717, 9.162], [3.858, 1.352, 9.571], [5.393, 6.335, 14.15], [9.582, 4.357, 8.913], [0.354, 4.46, 6.681], [1.846, 9.041, 12.461], [4.675, 0.869, 5.196], [4.265, 4.461, 6.365], [10.136, 2.091, 10.098], [3.661, 10.243, 5.801], [2.774, 5.795, 9.329], [8.454, 5.859, 7.088], [7.713, 7.718, 14.049], [5.608, 1.663, 7.533], [0.437, 4.435, 11.12], [6.298, 7.531, 6.785], [7.136, 4.953, 19.227], [5.802, 1.322, 23.613], [6.992, 8.522, 16.506], [4.364, 1.321, 22.087], [2.749, 0.132, 15.864], [9.619, 4.816, 22.083], [5.476, 10.07, 21.8], [8.246, 4.815, 23.551], [2.95, 6.576, 21.608], [9.614, 1.32, 22.084], [2.395, 3.812, 17.269], [4.361, 8.322, 22.093], [2.948, 10.074, 21.605], [6.949, 10.069, 23.185], [8.208, 3.061, 21.6], [2.943, 6.448, 19.507], [6.952, 6.569, 23.185], [6.952, 3.066, 23.183], [6.766, 4.004, 14.149], [4.236, 4.847, 19.988], [2.99, 8.326, 23.565], [0.573, 4.847, 17.82], [9.391, 1.172, 16.066], [8.202, 6.571, 21.6], [2.799, -0.227, 19.43], [7.921, 9.755, 19.567], [0.55, 8.321, 23.612], [9.576, 8.557, 15.839], [1.699, 6.571, 23.19], [8.41, 3.167, 19.412], [5.485, 3.069, 21.792], [9.173, 1.236, 19.907], [9.789, 2.819, 13.463], [2.984, 3.076, 19.391], [0.235, 3.068, 21.792], [5.807, 4.817, 23.613], [-0.046, 1.022, 18.084], [8.954, 10.079, 17.915], [4.279, 6.444, 17.955], [1.701, 3.069, 23.186], [9.286, 6.403, 17.608], [6.973, 7.936, 19.324], [0.228, 6.571, 21.799], [3.681, 8.381, 19.841], [0.226, 10.072, 21.799], [8.459, 6.61, 19.481], [1.697, 10.072, 23.189], [8.242, 8.321, 23.555], [1.116, 0.379, 14.153], [8.153, 6.977, 15.866], [2.992, 1.321, 23.561], [2.957, 3.067, 21.604], [5.563, 1.371, 17.576], [5.477, 6.572, 21.802], [0.555, 4.818, 23.612], [9.613, 8.322, 22.085], [4.368, 4.818, 22.088], [1.313, 6.835, 18.443], [1.144, 9.685, 18.27], [9.443, 8.313, 20.007], [8.198, 10.072, 21.598], [7.182, 2.45, 18.067], [3.813, 10.305, 17.65], [5.802, 8.32, 23.615], [2.177, 3.001, 14.661], [0.901, 6.195, 16.032], [0.55, 1.324, 23.614], [6.258, -0.05, 18.782], [0.693, 8.09, 16.974], [1.727, 4.656, 19.531], [2.996, 4.82, 23.557], [8.242, 1.316, 23.558], [0.18, 7.076, 11.44], [8.036, 0.602, 10.496], [3.896, 10.206, 14.347], [4.704, 3.165, 18.196], [0.335, 2.136, 14.95], [5.28, 8.506, 17.952], [1.306, 1.338, 16.598], [6.333, 0.557, 15.846], [3.974, 1.862, 16.166], [3.994, 1.984, 11.404], [7.898, 2.826, 13.03], [9.532, 4.89, 19.962], [3.431, 7.929, 13.943], [1.623, 1.514, 19.308], [8.142, 10.123, 16.017], [5.629, 0.34, 13.609], [5.523, 4.937, 18.148], [6.528, 5.476, 16.355], [7.548, 0.92, 13.511], [4.09, 1.311, 19.946], [2.228, 8.654, 15.878], [4.357, 4.364, 15.525]]}, "run_times": ["melt and quench of 2 cells with the learned potential PET-MAD, 64 runs (166 atoms): 2,030 to 5,473 s each on 4 vCPUs (AMD EPYC, Intel Xeon).", "r²SCAN relaxation, 126 runs (166 atoms): 122 to 878 s each on 16 vCPUs (AMD EPYC, Intel Xeon).", "HSE06 single point, 4 runs (166 atoms): 543 to 712 s each on 16 vCPUs (AMD EPYC, Intel Xeon)."]}